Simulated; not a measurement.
{"formula": "HfV6Ge6", "space_group": "P6/mmm", "property": "orbital make-up of the electronic states", "method": {"name": "r²SCAN, with Löwdin's projections of the states", "program": "our DFT code", "known_error": "In our tests on 61 crystals, our DFT code and VASP agreed within 0.05 eV on a centre and 1 point on a share nine times in ten, but another choice of orbitals often changes a share by 10 to 60% of itself, and typically moves a centre by 0.1 eV, or by 0.3 for an early metal's d and 0.7 for a metal's p."}, "notes": ["Our DFT code projects the states on free atoms' orbitals, made orthogonal by Löwdin's method, and our own script averages over energy, so counts and shares are approximate.", "A shell's centre is the mean energy of the middle 80% of its filled states, over all its element's atoms, and its marks are the means around their 10% and 90% points. Its count includes its share of the bonds, so a formally empty shell has one too.", "Energies are from the Fermi level, and states are counted down to −17 eV. A shell may have gaps between its marks, so its centre is a mean and needn't be a level. Weight in a distant band can pull a mark far out, and the centre too.", "Densities of states are of both spins, and are converged to about 5%, except beside narrow peaks and in dips. Those at the Fermi level are averaged over about 0.1 eV, so beside a steep edge they take in its tail.", "The rest of the states lies in shells that aren't named, such as most elements' outer s, or in no orbital, as between the atoms. Most metals' empty p shells aren't projected on, so their neighbours' counts and shares take in part of that weight.", "These states are calculated without spin–orbit coupling, which would split Hf 5d."], "values": {"filled_shells": {"Hf 5d": {"electrons_per_atom": 3.1, "centre_eV": -2.69, "lower_mark_eV": -7.6, "upper_mark_eV": -0.9}, "V 3d": {"electrons_per_atom": 4.0, "centre_eV": -1.98, "lower_mark_eV": -4.8, "upper_mark_eV": -0.7}, "Ge 4s": {"electrons_per_atom": 1.4, "centre_eV": -9.11, "lower_mark_eV": -11.3, "upper_mark_eV": -4.9}, "Ge 4p": {"electrons_per_atom": 2.9, "centre_eV": -3.51, "lower_mark_eV": -7.2, "upper_mark_eV": -1.4}}, "states_at_the_fermi_level_per_eV_per_atom": 0.41, "mean_states_per_eV_per_atom_in_ranges_from_the_fermi_level": {"−1.5 to 0 eV": 0.66, "−0.3 to 0 eV": 0.23, "0 to 0.3 eV": 0.59, "0 to 1.5 eV": 0.79}, "shares_at_the_fermi_level_percent": {"V 3d": 83, "Ge 4p": 9, "Hf 5d": 3, "Ge 4s": 1, "the rest": 4}, "states_at_the_fermi_level_per_eV_per_atom_of_its_element": {"Hf 5d": 0.17, "V 3d": 0.73, "Ge 4s": 0.007, "Ge 4p": 0.079}}, "structure": {"cell": {"a": 5.15, "c": 8.391}, "sites": [["Hf", "1a", 0, 0, 0], ["V", "6i", 0.5, 0, 0.2488], ["Ge", "2c", "1/3", "2/3", 0], ["Ge", "2d", "1/3", "2/3", 0.5], ["Ge", "2e", 0, 0, 0.3375]], "relaxed_in": "r²SCAN", "starting_structure": "a calculated one from the Alexandria database"}, "ground_state": {"method": "r²SCAN", "program": "our DFT code", "energy_above_hull_meV_per_atom": 0, "magnetic_order": "none"}, "notes_on_the_results": {"notes": ["Within 1.5 eV of the Fermi level the density of states, per eV and atom and averaged over about 0.1 eV, is highest (1.42) at the upper end of that range. Within 1.5 eV of the Fermi level it is lowest (0.19) at −0.25 eV."]}, "run_times": {"this_property": ["Our DFT code, r²SCAN single point with density of states (13 atoms, 320 k-points, 1,800-point k-mesh for the density of states): 20 s on 16 vCPUs (AMD EPYC)."]}}